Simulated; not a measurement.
{"subject": "A step of wet etching: the Ga–As bond of Ga(OH)₂(H₂O)–AsH₂, attacked in water by OH⁻, with 1 further water molecule", "context": "The cluster is a free molecule that stands for one site of GaAs, with no lattice to hold it. A metal starts with at most four neighbours here, fewer than it has in many solids, and so may react far more easily than its film. Its levels include its uptake of water, which is taken to be fast, so they aren't like for like with a nonmetal's. It can take up only the case's own few waters, which it shares with any second metal, so it may still have too few. The etchant is met in TMAH, KOH and ammonia baths. Clusters and etchants are crossed systematically, so this needn't be a workable etch, and one step's rate isn't a film's etch rate.", "cluster_smiles": "[OH][Ga:1]([OH])(<-[OH2])[AsH2:2]", "etchant_smiles": "[OH-:3]", "numbered_atoms": "1 is the centre, 2 leaves it, and 3 or an atom like it attacks. Protons on N, O, S and halogens are free to move, so the names are of the starting forms.", "total_charge": -1, "method": {"search": "A learned potential (OrbMol-v2), with a correction for the solvent that we fitted to DFT, searched at random for the complexes, intermediates and saddles, with protons passing directly or by way of the other molecules. It kept only paths on which the named etchant breaks the named bond, though a water may bind the centre too, and which leave the cluster's other bonds whole. So an attack by another of the molecules, on another bond or on a capping group may be faster. Most of that search ran on a quicker network that we taught to copy the potential, which then refined the lowest. A second search tried more of the waters on each metal, and other ways of sharing them and their protons, at the minima and saddles of the likelier paths, and a third did so again at those that then seemed to decide the barrier. DFT converged those that seemed clearly lower, and ωB97M-V chose among them. B3LYP-D4 binds each of a metal's ligands about 10 kJ/mol more weakly than ωB97M-V. That, and its liking for H₃O⁺, were then allowed for in choosing those forms, the paths and the side wells. All structures are closed shells, so no path by way of radicals, or of the solid's own electrons and holes, was searched.", "structures_and_vibrations": "B3LYP-D4 in PySCF, in a C-PCM continuum of water with SMD's radii (but at least 2 Å for metals), then converged the lowest candidates, followed each saddle downhill to both its ends by relaxations in short steps, and gave the vibrations, by differences of its forces. Its basis is def2-SVP on H to F, and def2-TZVP on heavier atoms without the main groups' f functions, with diffuse functions on N, chalcogens and halogens. Every structure, vibration and energy here is from DFT or beyond. ", "energies": "Final energies are single points by PySCF, in the def2-TZVPD basis with density fitting, in SMD's continuum of water at 25 °C, with SMD18's radii for Br and I and at least 2 Å for each metal. Elements past Kr have def2's scalar-relativistic core potentials, and there is no other relativity, no spin–orbit coupling and no counterpoise correction. The second continuum is C-PCM, with 1.2 times the van der Waals radii (1.32 Å for H, and at least 2.4 Å for metals) and no surface tensions. The values in a vacuum are on the same structures. There most ions with two or more negative charges don't bind their last electrons, which only the basis holds in. CCSD(T) is a composite estimate of its basis limit in a vacuum, with ωB97M-V's solvation energy added: Hartree–Fock in quadruple zeta, MP2's correlation extrapolated from triple and quadruple zeta (both by PySCF), and Psi4's DLPNO-CCSD(T) less its local MP2 in triple zeta, with its normal cut-offs, but for a tight one on pairs and looser ones on triples. The bases are jun-cc-pV(n+d)Z for H, B to F and Al to Cl, cc-pwCVnZ for the d block, and aug-cc-pwCVnZ less its highest diffuse shell for the heavier p block, with core potentials from Cu on. The d block's outer cores and the heavier p block's d shells are correlated, and other cores are frozen. On 14 small reactions of ours, the local approximation was 0.014 eV (0.6% of their mean size) from canonical CCSD(T) on average, and at most 0.04 eV (3%), and bound every complex a little too weakly.", "charges_and_bond_orders": "Charges, Wiberg's bond orders (both in intrinsic atomic orbitals) and frontier levels are ωB97M-V's in SMD. Atoms are numbered by their lines in that point's own structure, and angles are in degrees.", "free_energies": "A free energy adds to each method's energy the zero-point and thermal terms of a rigid rotor and harmonic oscillator, with Grimme's free-rotor entropy for soft modes, at 1 mol/L. Each state is the lowest arrangement that was found for it, with no symmetry number or entropy of conformers, so values are for one bond. Changes of conformer and of hydrogen bonds, the moves of protons away from an intermediate's centre or within the reactants' and products' complexes, and a metal's uptake of water are all taken to be fast.", "barriers_and_rates": "The barrier is the largest rise in free energy along the path, from the separate reactants, their complex, or any intermediate that is reached before that rise's top. B3LYP-D4, with estimated thermal terms, judges which minima off the path are so reached. But where such a minimum seemed deep enough to raise the barrier, and its way in lay within about 30 kJ/mol of that top, ωB97M-V at 25 °C settles it for all methods. Every method's barrier is along the path that is lowest by ωB97M-V, which needn't be its own lowest. Rates are Eyring's, with no tunnelling or recrossing. The continuum is that of pure water at 25 °C at every temperature, which is a rough stand-in for a hot or concentrated bath, and its own entropy is counted in the energy. Bringing molecules together costs a gas's entropy here, so a barrier from the separate reactants probably grows too fast with temperature, by roughly 15 kJ/mol in 100 K, and these rates give no reliable activation energy."}, "known_errors": "These calculations missed their check against measurements, in every method. On 31 measured rates of molecules in water, ωB97M-V's barriers are 13 kJ/mol (17%) off on average, which is over a hundredfold in rate. It orders 49 of 53 clearly different pairs of molecules' rates rightly, but its differences are about as far off as the measured ones are large. Against 19 etch rates of Si, Ge and their compounds, each taken as one site's barrier, it's 27 kJ/mol (30%) off, and orders only 16 of 21 clear pairs rightly, so it doesn't predict selectivities. Its 22 activation energies are 30 kJ/mol (51%) too low on average. No molecule tested an oxidation, fluoride's attack on Si, or any bond of Si or Ge but Si–O, and nothing tested HfO₂, ZrO₂, a low-k film or any III–V compound but AlN. For metals, ωB97M-V's barriers are 15 kJ/mol (29%) too low on average for eight exchanges on dissolved Al and Ga. Against nine etch rates of metals' oxides they are 44 (54%) too low, and order only 8 of 14 clear pairs rightly. The continuum alone hydrates a small ion too weakly, so with few waters the separate reactants lie too high, by tens of kJ/mol where there are none, and the levels above them are too low. The barrier can still be much higher, with so little water to carry a proton or hydrate the group that leaves. Water's own path also runs in such a bath, so a barrier above water's doesn't mean that this etchant slows the step. In our own tests, three new searches in place of the one, with an earlier and less thorough way of following them up, moved 102 barriers by 4 kJ/mol (6%) on average, 13 of them by over 10, and by at most 26. Converging and vibrating the structures again in a triple-zeta basis on every atom moved 21 smaller cases' barriers by 1.2 kJ/mol (1.4%) on average, and by at most 4. The forces leave out the grid's response. Adding it, on a finer grid, moved 34 structures' free energies by 0.3 kJ/mol on average (0.4% of a typical barrier), and by at most 3.", "separate_reactants": {"about": "The zero of every level is the cluster alone at 1 mol/L, and the etchant together with its waters at 1 mol/L, each in the continuum. Its metal has taken up no more water there, so the other levels include any that it then binds.", "cluster": {"centre": "Ga2", "centre's_charge": 1.08, "centre's_neighbours": [{"atoms": "Ga2–As5", "group": "AsH₂, which leaves", "length_ang": 2.428, "bond_order": 0.95, "charge": -0.14}, {"atoms": "Ga2–O1", "group": "OH", "length_ang": 1.856, "bond_order": 0.68, "charge": -0.94, "hydrogen_bonds_accepted": 0, "angle_from_the_leaving_atom": 122}, {"atoms": "Ga2–O3", "group": "OH₂", "length_ang": 2.097, "bond_order": 0.33, "charge": -0.68, "hydrogen_bonds_accepted": 0, "angle_from_the_leaving_atom": 106}, {"atoms": "Ga2–O4", "group": "OH", "length_ang": 1.854, "bond_order": 0.68, "charge": -0.94, "hydrogen_bonds_accepted": 0, "angle_from_the_leaving_atom": 123}], "highest_filled_eV": -8.891, "lowest_empty_eV": 0.555}, "etchant_with_its_waters": {"molecules": "OH⁻ + H₂O", "highest_filled_eV": -9.357}}, "mechanism": "hydrolysis, in which the metal's uptake of water isn't counted as a step of its own", "lowest_path_found": [{"point": "the reactants' complex", "molecules": "AsGaH₅O₃⁻ + 2 H₂O", "free_energy_at_25_C_kJ_per_mol": {"ωB97M-V": -67.6, "PBE0-D3(BJ)": -69.7, "r²SCAN-D4": -72.8, "LC-ωPBE-D3(BJ)": -66.8, "CCSD(T)": -70.0, "ωB97M-V in C-PCM": -97.7}, "energy_without_thermal_terms_by_ωB97M-V_kJ_per_mol": -126.0, "centre": "Ga2", "centre's_charge": 1.05, "centre's_neighbours": [{"atoms": "Ga2–As5", "group": "AsH₂, which leaves", "length_ang": 2.452, "bond_order": 0.9, "charge": -0.2}, {"atoms": "Ga2–O1", "group": "OH", "length_ang": 1.884, "bond_order": 0.63, "charge": -0.96, "hydrogen_bonds_accepted": 0, "angle_from_the_leaving_atom": 118}, {"atoms": "Ga2–O3", "group": "OH", "length_ang": 1.9, "bond_order": 0.58, "charge": -0.91, "hydrogen_bonds_accepted": 1, "angle_from_the_leaving_atom": 114}, {"atoms": "Ga2–O6", "group": "OH", "length_ang": 1.895, "bond_order": 0.59, "charge": -0.92, "hydrogen_bonds_accepted": 1, "angle_from_the_leaving_atom": 114}]}, {"point": "saddle 1", "what": "Between the two ends of its descents, Ga2–O4 forms and Ga2–As5 breaks.", "that_mode_mostly_changes": ["Ga2–As5"], "free_energy_at_25_C_kJ_per_mol": {"ωB97M-V": 21.7, "PBE0-D3(BJ)": 23.8, "r²SCAN-D4": 17.8, "LC-ωPBE-D3(BJ)": 28.0, "CCSD(T)": 23.5, "ωB97M-V in C-PCM": -12.3}, "energy_without_thermal_terms_by_ωB97M-V_kJ_per_mol": -37.5, "centre": "Ga2", "centre's_charge": 1.3, "centre's_neighbours": [{"atoms": "Ga2–As5", "group": "AsH₂, which leaves", "length_ang": 3.598, "bond_order": 0.17, "charge": -0.67}, {"atoms": "Ga2–O1", "group": "OH", "length_ang": 1.842, "bond_order": 0.69, "charge": -0.95, "hydrogen_bonds_accepted": 0, "angle_from_the_leaving_atom": 75}, {"atoms": "Ga2–O3", "group": "OH", "length_ang": 1.839, "bond_order": 0.69, "charge": -0.94, "hydrogen_bonds_accepted": 0, "angle_from_the_leaving_atom": 81}, {"atoms": "Ga2–O4", "group": "OH₂", "length_ang": 2.006, "bond_order": 0.38, "charge": -0.7, "hydrogen_bonds_accepted": 0, "angle_from_the_leaving_atom": 69}, {"atoms": "Ga2–O6", "group": "OH", "length_ang": 1.866, "bond_order": 0.63, "charge": -0.91, "hydrogen_bonds_accepted": 1, "angle_from_the_leaving_atom": 165}], "other_imaginary_modes_counted_as_real_per_cm": ["18i"]}, {"point": "intermediate 1", "what": "an intermediate with the bond broken, and no new group other than water on the metal", "molecules": "GaH₅O₄ + AsH₂⁻ + H₂O", "free_energy_at_25_C_kJ_per_mol": {"ωB97M-V": 6.4, "PBE0-D3(BJ)": 3.4, "r²SCAN-D4": -3.2, "LC-ωPBE-D3(BJ)": 8.6, "CCSD(T)": 5.6, "ωB97M-V in C-PCM": -29.4}, "energy_without_thermal_terms_by_ωB97M-V_kJ_per_mol": -45.8, "centre": "Ga2", "centre's_charge": 1.38, "centre's_neighbours": [{"atoms": "Ga2–As5", "group": "AsH₂, which leaves", "length_ang": 4.312, "bond_order": 0, "charge": -0.64}, {"atoms": "Ga2–O1", "group": "OH", "length_ang": 1.84, "bond_order": 0.69, "charge": -0.95, "hydrogen_bonds_accepted": 0, "angle_from_the_leaving_atom": 61}, {"atoms": "Ga2–O3", "group": "OH", "length_ang": 1.84, "bond_order": 0.7, "charge": -0.94, "hydrogen_bonds_accepted": 0, "angle_from_the_leaving_atom": 133}, {"atoms": "Ga2–O4", "group": "OH", "length_ang": 1.86, "bond_order": 0.63, "charge": -0.91, "hydrogen_bonds_accepted": 1, "angle_from_the_leaving_atom": 113}, {"atoms": "Ga2–O6", "group": "OH₂", "length_ang": 1.969, "bond_order": 0.42, "charge": -0.73, "hydrogen_bonds_accepted": 0, "angle_from_the_leaving_atom": 44}], "imaginary_modes_counted_as_real_per_cm": ["59i"]}, {"point": "saddle 2", "what": "Between the two ends of its descents, H15 moves from O7 to As5.", "that_mode_mostly_changes": ["O7–H15", "As5–H15"], "free_energy_at_25_C_kJ_per_mol": {"ωB97M-V": 5.5, "PBE0-D3(BJ)": 0.1, "r²SCAN-D4": -11.2, "LC-ωPBE-D3(BJ)": 5.3, "CCSD(T)": 5.5, "ωB97M-V in C-PCM": -30.1}, "energy_without_thermal_terms_by_ωB97M-V_kJ_per_mol": -36.1, "note": "By ωB97M-V, with the thermal terms, it lies under a neighbouring minimum, and so is no barrier from that side.", "centre": "Ga2", "centre's_charge": 1.36, "centre's_neighbours": [{"atoms": "Ga2–As5", "group": "AsH₂, which leaves", "length_ang": 4.206, "bond_order": 0, "charge": -0.46}, {"atoms": "Ga2–O1", "group": "OH", "length_ang": 1.848, "bond_order": 0.68, "charge": -0.95, "hydrogen_bonds_accepted": 0, "angle_from_the_leaving_atom": 65}, {"atoms": "Ga2–O3", "group": "OH", "length_ang": 1.847, "bond_order": 0.69, "charge": -0.95, "hydrogen_bonds_accepted": 0, "angle_from_the_leaving_atom": 138}, {"atoms": "Ga2–O4", "group": "OH", "length_ang": 1.867, "bond_order": 0.62, "charge": -0.91, "hydrogen_bonds_accepted": 1, "angle_from_the_leaving_atom": 109}, {"atoms": "Ga2–O7", "group": "OH₂", "length_ang": 1.929, "bond_order": 0.48, "charge": -0.78, "hydrogen_bonds_accepted": 0, "angle_from_the_leaving_atom": 43}], "other_changing_bonds": [{"atoms": "As5–H15", "length_ang": 1.874, "bond_order": 0.48}, {"atoms": "O7–H15", "length_ang": 1.203, "bond_order": 0.43}], "other_imaginary_modes_counted_as_real_per_cm": ["23i"]}, {"point": "the products' complex", "molecules": "GaH₄O₄⁻ + AsH₃ + H₂O", "free_energy_at_25_C_kJ_per_mol": {"ωB97M-V": -67.5, "PBE0-D3(BJ)": -58.0, "r²SCAN-D4": -67.1, "LC-ωPBE-D3(BJ)": -67.6, "CCSD(T)": -69.8, "ωB97M-V in C-PCM": -75.4}, "energy_without_thermal_terms_by_ωB97M-V_kJ_per_mol": -114.4, "centre": "Ga2", "centre's_charge": 1.33, "centre's_neighbours": [{"atoms": "Ga2–As5", "group": "AsH₃, which leaves", "length_ang": 4.551, "bond_order": 0, "charge": 0.12}, {"atoms": "Ga2–O1", "group": "OH", "length_ang": 1.863, "bond_order": 0.65, "charge": -0.96, "hydrogen_bonds_accepted": 0}, {"atoms": "Ga2–O3", "group": "OH", "length_ang": 1.861, "bond_order": 0.66, "charge": -0.96, "hydrogen_bonds_accepted": 0}, {"atoms": "Ga2–O4", "group": "OH", "length_ang": 1.883, "bond_order": 0.59, "charge": -0.92, "hydrogen_bonds_accepted": 1}, {"atoms": "Ga2–O7", "group": "OH", "length_ang": 1.863, "bond_order": 0.64, "charge": -0.96, "hydrogen_bonds_accepted": 0}]}], "barrier": {"at_25_C_kJ_per_mol": {"ωB97M-V": 89.3, "PBE0-D3(BJ)": 93.5, "r²SCAN-D4": 90.5, "LC-ωPBE-D3(BJ)": 94.8, "CCSD(T)": 93.6, "ωB97M-V in C-PCM": 85.4}, "range_over_the_methods_kJ_per_mol": 9.4, "that_range_as_percent_of_ωB97M-V's_barrier": 11, "by_ωB97M-V_it_runs": "from the reactants' complex to saddle 1", "its_parts_by_ωB97M-V_kJ_per_mol": {"energy_in_a_vacuum": 77.8, "the_continuum": 10.7, "zero_point_energy": -1.1, "thermal_enthalpy": -2.3, "minus_T_times_entropy": 4.1}, "the_same_rise_by_the_structures'_B3LYP-D4_kJ_per_mol": 112.7}, "rates": [{"celsius": 25, "barrier_by_ωB97M-V_kJ_per_mol": 89.3, "log10_of_the_rate_per_second_with_1_mol_per_L_of_etchant": {"ωB97M-V": -2.9, "PBE0-D3(BJ)": -3.6, "r²SCAN-D4": -3.1, "LC-ωPBE-D3(BJ)": -3.8, "CCSD(T)": -3.6, "ωB97M-V in C-PCM": -2.2}}, {"celsius": 80, "barrier_by_ωB97M-V_kJ_per_mol": 89.9, "log10_of_the_rate_per_second_with_1_mol_per_L_of_etchant": {"ωB97M-V": -0.4, "PBE0-D3(BJ)": -1.0, "r²SCAN-D4": -0.6, "LC-ωPBE-D3(BJ)": -1.2, "CCSD(T)": -1.1, "ωB97M-V in C-PCM": 0.1}}], "another_path": {"mechanism": "hydrolysis, in which the metal's uptake of water isn't counted as a step of its own", "points": ["the reactants' complex", {"point": "saddle 3", "what": "Between the two ends of its descents, H10 moves from O6 to As5.", "that_mode_mostly_changes": ["O6–H10"], "free_energy_at_25_C_kJ_per_mol": {"ωB97M-V": 54.7, "PBE0-D3(BJ)": 46.9, "r²SCAN-D4": 42.7, "LC-ωPBE-D3(BJ)": 40.9, "CCSD(T)": 57.4, "ωB97M-V in C-PCM": 56.7}, "energy_without_thermal_terms_by_ωB97M-V_kJ_per_mol": 10.7, "centre": "Ga2", "centre's_charge": 1.18, "centre's_neighbours": [{"atoms": "Ga2–As5", "group": "AsH₃, which leaves", "length_ang": 2.497, "bond_order": 0.66, "charge": 0.29}, {"atoms": "Ga2–O1", "group": "OH", "length_ang": 1.847, "bond_order": 0.69, "charge": -0.98, "hydrogen_bonds_accepted": 0, "angle_from_the_leaving_atom": 107}, {"atoms": "Ga2–O3", "group": "OH", "length_ang": 1.865, "bond_order": 0.65, "charge": -0.96, "hydrogen_bonds_accepted": 0, "angle_from_the_leaving_atom": 108}, {"atoms": "Ga2–O4", "group": "OH", "length_ang": 1.854, "bond_order": 0.67, "charge": -0.95, "hydrogen_bonds_accepted": 0, "angle_from_the_leaving_atom": 112}], "other_changing_bonds": [{"atoms": "O6–H10", "length_ang": 1.874, "bond_order": 0.08}]}, {"point": "intermediate 2", "what": "an intermediate with the bond whole, and no new group other than water on the metal", "molecules": "AsGaH₆O₃ + OH⁻ + H₂O", "free_energy_at_25_C_kJ_per_mol": {"ωB97M-V": 37.0, "PBE0-D3(BJ)": 33.2, "r²SCAN-D4": 26.8, "LC-ωPBE-D3(BJ)": 25.5, "CCSD(T)": 39.2, "ωB97M-V in C-PCM": 40.0}, "energy_without_thermal_terms_by_ωB97M-V_kJ_per_mol": -12.3, "centre": "Ga2", "centre's_charge": 1.18, "centre's_neighbours": [{"atoms": "Ga2–As5", "group": "AsH₃, which leaves", "length_ang": 2.546, "bond_order": 0.58, "charge": 0.35}, {"atoms": "Ga2–O1", "group": "OH", "length_ang": 1.838, "bond_order": 0.71, "charge": -1.0, "hydrogen_bonds_accepted": 0, "angle_from_the_leaving_atom": 105}, {"atoms": "Ga2–O3", "group": "OH", "length_ang": 1.85, "bond_order": 0.69, "charge": -0.94, "hydrogen_bonds_accepted": 0, "angle_from_the_leaving_atom": 108}, {"atoms": "Ga2–O4", "group": "OH", "length_ang": 1.846, "bond_order": 0.68, "charge": -0.97, "hydrogen_bonds_accepted": 0, "angle_from_the_leaving_atom": 105}]}, {"point": "saddle 4", "what": "Between the two ends of its descents, Ga2–O6 forms, Ga2–As5 breaks and H15 moves from O6 to O7.", "that_mode_mostly_changes": ["Ga2–O6"], "free_energy_at_25_C_kJ_per_mol": {"ωB97M-V": 44.0, "PBE0-D3(BJ)": 46.0, "r²SCAN-D4": 36.6, "LC-ωPBE-D3(BJ)": 37.0, "CCSD(T)": 51.2, "ωB97M-V in C-PCM": 43.7}, "energy_without_thermal_terms_by_ωB97M-V_kJ_per_mol": -4.3, "centre": "Ga2", "centre's_charge": 1.15, "centre's_neighbours": [{"atoms": "Ga2–As5", "group": "AsH₃, which leaves", "length_ang": 2.577, "bond_order": 0.58, "charge": 0.36}, {"atoms": "Ga2–O1", "group": "OH", "length_ang": 1.837, "bond_order": 0.73, "charge": -0.99, "hydrogen_bonds_accepted": 0, "angle_from_the_leaving_atom": 98}, {"atoms": "Ga2–O3", "group": "OH", "length_ang": 1.86, "bond_order": 0.65, "charge": -0.95, "hydrogen_bonds_accepted": 0, "angle_from_the_leaving_atom": 102}, {"atoms": "Ga2–O4", "group": "OH", "length_ang": 1.855, "bond_order": 0.67, "charge": -0.96, "hydrogen_bonds_accepted": 0, "angle_from_the_leaving_atom": 98}, {"atoms": "Ga2–O6", "group": "OH₂", "length_ang": 2.786, "bond_order": 0.12, "charge": -0.83, "hydrogen_bonds_accepted": 0, "angle_from_the_leaving_atom": 171}], "other_changing_bonds": [{"atoms": "O6–H15", "length_ang": 1.039, "bond_order": 0.64}, {"atoms": "O7–H15", "length_ang": 1.512, "bond_order": 0.22}], "other_imaginary_modes_counted_as_real_per_cm": ["47i"]}, "the products' complex"], "barrier_at_25_C_kJ_per_mol": {"ωB97M-V": 122.3, "PBE0-D3(BJ)": 116.6, "r²SCAN-D4": 115.5, "LC-ωPBE-D3(BJ)": 107.7, "CCSD(T)": 127.4, "ωB97M-V in C-PCM": 154.4}}, "net_reaction": {"about": "That bond's reaction with the neutral reagent, between separate molecules in the continuum with no explicit water, each at 1 mol/L but for water, which is pure. Against eight measured equilibria, ωB97M-V's net reactions are 28 kJ/mol (109%) too favourable for the four in which HF replaces a borate's OH, and 6 (47%) off on average for the rest.", "smiles": "O + [OH][Ga]([OH])(<-[OH2])[AsH2] >> [AsH3] + [OH][Ga]([OH])([OH])<-[OH2]", "free_energy_at_25_C_kJ_per_mol": {"ωB97M-V": -3.9, "PBE0-D3(BJ)": 5.7, "r²SCAN-D4": -3.4, "LC-ωPBE-D3(BJ)": -3.9, "CCSD(T)": -2.5, "ωB97M-V in C-PCM": -4.3}, "energy_without_thermal_terms_by_ωB97M-V_kJ_per_mol": 14.1}, "starts_in_the_search": 23987, "series": ["Ga(OH)₂(H₂O) bound to an element of group V, in which what changes is the group that leaves", "M(OH)₂(H₂O)–AsH₂, in which what changes is the element M", "Ga(OH)₂(H₂O)–AsH₂ with each etchant"], "structures_ang": {"the separate cluster": ["O 1.204 1.830 0.206", "Ga 0.105 0.478 -0.433", "O -0.895 -0.061 1.330", "O -1.271 1.436 -1.225", "As 0.986 -1.588 -1.354", "H 2.050 1.479 0.519", "H -0.441 -0.756 1.840", "H -1.039 0.674 1.952", "H -1.886 0.853 -1.692", "H 1.527 -2.030 0.004", "H -0.340 -2.316 -1.146"], "the reactants' complex": ["O -1.719 0.197 -0.377", "Ga -0.265 -0.893 0.120", "O 1.159 -0.277 -0.978", "O 0.776 2.448 1.582", "As -0.566 -3.325 0.065", "O 0.201 -0.209 1.825", "O 1.103 2.371 -1.234", "H -2.555 -0.265 -0.225", "H 1.183 -0.749 -1.824", "H 0.892 2.527 0.610", "H 0.583 1.483 1.712", "H -1.948 -3.257 0.712", "H -1.146 -3.312 -1.348", "H 0.932 -0.711 2.216", "H 0.261 2.602 -1.653", "H 1.109 1.370 -1.203"], "intermediate 1": ["O -1.551 1.301 -0.797", "Ga -1.106 0.267 0.658", "O -1.761 0.856 2.274", "O -1.432 -1.554 0.474", "As 2.026 1.706 -1.932", "O 0.863 0.282 0.708", "O 1.129 -2.410 0.681", "H -0.741 1.531 -1.287", "H -1.817 1.823 2.299", "H -2.058 -1.882 1.137", "H 0.146 -2.313 0.577", "H 1.631 0.559 -2.872", "H 0.777 2.513 -2.312", "H 1.264 0.753 -0.134", "H 1.441 -2.770 -0.164", "H 1.189 -0.661 0.689"], "the products' complex": ["O 0.831 1.599 0.806", "Ga -0.933 1.068 0.530", "O -1.946 2.540 1.049", "O -1.386 -0.447 1.553", "As 2.373 -0.696 -2.052", "O 0.100 -2.528 0.673", "O -1.295 0.605 -1.238", "H 1.429 1.060 0.266", "H -2.871 2.295 1.195", "H -1.230 -0.292 2.497", "H 1.016 -1.392 -2.112", "H 2.446 -0.781 -0.531", "H 1.751 0.695 -2.030", "H 0.681 -2.125 0.010", "H -0.525 0.166 -1.632", "H -0.441 -1.767 1.016"], "intermediate 2": ["O -0.703 1.434 1.227", "Ga 0.577 0.118 1.314", "O 1.149 -0.252 3.034", "O 2.088 0.325 0.274", "As -0.574 -1.958 0.392", "O 0.943 0.834 -2.240", "O -1.323 1.591 -1.361", "H -0.971 1.550 0.262", "H 0.405 -0.274 3.654", "H 0.003 1.150 -1.911", "H 1.790 0.497 -0.649", "H 0.265 -3.187 0.187", "H -1.727 -2.517 1.175", "H 0.783 0.003 -2.710", "H -1.195 -1.799 -0.967", "H -1.510 2.485 -1.680"]}, "run_times": ["search by a learned potential (OrbMol-v2) plus a model of solvation, 7 runs (5 to 16 atoms): 34 to 913 s each on 16 vCPUs (AMD EPYC).", "convergence of saddles, with the descents to their ends, by B3LYP-D4 in C-PCM water, in PySCF, 12 runs (16 atoms): 274 to 645 s each on 8 vCPUs (AMD EPYC, Intel Xeon).", "relaxation of the lowest candidates by B3LYP-D4 in C-PCM water, in PySCF, 6 runs (16 atoms): 237 to 342 s each on 8 vCPUs (AMD EPYC, Intel Xeon).", "vibrations by B3LYP-D4 in C-PCM water, in PySCF, 8 runs (16 atoms): 207 to 387 s each on 16 vCPUs (AMD EPYC, Intel Xeon).", "def2-TZVPD single points in PySCF, in four functionals in SMD water, and in ωB97M-V also in C-PCM and a vacuum, 17 runs (3 to 16 atoms): 18 to 362 s each on 4 vCPUs (AMD EPYC, Intel Xeon).", "relaxation of the lowest candidates by B3LYP-D4 in C-PCM water, in PySCF, 5 runs (3 to 11 atoms): 17 to 180 s each on 4 vCPUs (AMD EPYC).", "vibrations by B3LYP-D4 in C-PCM water, in PySCF, 5 runs (3 to 11 atoms): 7 to 272 s each on 4 vCPUs (AMD EPYC).", "search by a learned potential (OrbMol-v2) plus a model of solvation, 4 runs (3 to 10 atoms): 10 to 234 s each on 4 vCPUs (AMD EPYC)."]}